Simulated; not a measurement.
{"material": "amorphous SiO₂/largely crystalline HfO₂ with an oxide layer of 50% Al and 50% La", "family": "dipole layers between amorphous silica and largely crystalline hafnia", "design": {"dopant": "Al", "codopant": "La", "share": 50}, "added_cations_1e14_per_cm2": {"Al": 3.63, "La": 3.63}, "method": "Learned potentials made this structure. NEP89 quenched the two films, and PET-MAD relaxed them, and then, with every mass set to 25 u, melted the middle of the stack at 5000 K, held it at 3200 K for 4.5 ps, cooled it to 1400 K in 9 ps and then to 100 K, and relaxed it. r²SCAN at 500 eV (PAW, Γ point, dipole correction) then relaxed it for up to 12 steps, towards 0.12 eV/Å. Atoms tagged 0 stayed where the potentials put them, and those tagged 2 moved as one body. The undoped stacks' and crystalline oxides' values were calculated beforehand in the DFT code, with the same PAW files. A threshold shift is the vacuum step of a blank, which is the same stack with a layer of HfO₂, less this stack's.", "check_against_measurements": "This method missed its check: for six elements, differences between mean shifts were 0.32 V off, where 0.25 was allowed and predicting no change gives 0.44. That supports a large change's direction, and not its size. The other quantities are unchecked. Measured with Al alone, in other stacks: +40 mV for each 10¹⁴/cm² (Suarez-Segovia et al., IEEE Electron Device Letters), and +0.12 V for 0.56 nm of its oxide (Zheng et al., IEEE Transactions on Electron Devices, 2022).", "limits": "There is no silicon channel, gate metal or fixed charge, and the layer was put at the interface by hand. The potentials have no explicit long-range electrostatics. PET-MAD's energies favour large dipoles more than r²SCAN's do, so it probably exaggerates differences between layers. The slab's free faces can set its gap. The melt's height is fixed by an assumed volume for each oxide, which the added thickness mostly repeats.", "note": "This is one small glass. Its step scatters from glass to glass by 0.6 to 1.2 V, depending on the layer, so only the mean of many is a prediction. A state's shares are as the DFT code divides it among the atoms, and another division would give other shares.", "zero_of_the_shifts": "The blank only adds HfO₂ to HfO₂, which should shift nothing, yet its vacuum step lies 0.26 ± 0.05 V from that of the stack with no layer, for an unknown cause. So the zero of these shifts is unsure by about that much, and those from the blank were mostly more negative than the measured ones.", "threshold_shift_of_all_cells_V": {"mean": -0.405, "standard_error": 0.08, "cells": 128, "mean_from_the_stack_with_no_layer": -0.14}, "r2SCAN": {"vacuum_step_hafnia_less_silica_eV": -1.72, "slab_gap_eV": 4.341, "highest_filled_state_shares": {"Si": 0.01, "O": 0.94, "Hf": 0.01, "La": 0.03, "Al": 0.01}, "lowest_empty_state_shares": {"Si": 0.0, "O": 0.41, "Hf": 0.56, "La": 0.02, "Al": 0.0}, "threshold_shift_V": -0.363, "largest_force_left_eV_per_angstrom": 0.075, "dopants": {"Al": {"effective_coordination_number": 3.94, "oxygen_bond_angstrom": 1.771, "share_of_its_oxygens_on_Si": 0.33, "share_of_its_oxygens_on_Hf": 0.6}, "La": {"effective_coordination_number": 5.52, "oxygen_bond_angstrom": 2.446, "share_of_its_oxygens_on_Si": 0.48, "share_of_its_oxygens_on_Hf": 0.57}}, "Si_O_Si_bridges": 42, "oxygens_on_one_Si": 12, "O_O_bonds": 0}, "structure_from_the_learned_potentials": {"cell_angstrom": [10.5, 10.5, 29.0], "elements": "Si Si Si O O Si O Si O O O O O Si O Si O Si O O O Si O O Si O O O O O Si Si Si O Si Si O Si O O O O Si O Si O O O O O Si Si O O O Si Si O O O Si O O Si O O O O O O O O Hf O O O Hf O O O O O O O O O O O Hf Hf O O O O Hf O Hf Hf Hf Hf Hf O O O O Hf O Hf O Hf Hf O O O O Hf O O Hf O Hf Hf Hf O O Hf Hf O Hf Hf O O O O Hf O O O O O O O O O La O O O La O O O Al Al La Al O O O O O O Al La", "tags": "10000010011110101010001000001111110011000001101000111111111011110110100012221221221222211111122111212121121212221121112221122111221221211122122111111111111111111111", "positions_angstrom": [[4.748, 6.221, 11.948], [4.351, 6.326, 8.898], [2.448, 8.462, 8.05], [2.838, 4.144, 6.209], [7.627, 9.33, 5.352], [5.653, 1.527, 7.799], [5.249, 0.572, 9.051], [7.677, 0.293, 6.046], [6.146, 0.677, 6.48], [1.031, 4.462, 12.619], [8.621, 7.148, 12.514], [4.1, 6.35, 10.482], [4.504, 7.609, 12.804], [7.079, 5.138, 6.152], [7.44, 9.968, 11.295], [1.261, 4.443, 6.459], [2.358, 4.265, 10.438], [0.442, 7.311, 6.4], [3.922, 9.143, 10.858], [1.574, 8.473, 6.666], [0.241, 3.421, 5.658], [9.214, 2.897, 5.974], [10.328, 3.742, 10.318], [8.537, 1.519, 5.315], [8.112, 7.9, 5.982], [5.745, 7.101, 8.74], [7.882, 7.853, 7.603], [10.353, 6.924, 7.851], [8.732, 4.602, 12.091], [9.904, 10.194, 11.956], [0.073, 7.567, 9.349], [8.939, 10.019, 10.629], [7.927, 5.995, 11.674], [0.498, 6.204, 10.143], [7.291, 6.694, 8.592], [4.309, 4.074, 6.888], [3.541, 10.176, 13.281], [7.034, 0.108, 12.78], [3.362, 9.729, 8.397], [4.557, 2.524, 7.2], [8.149, 4.062, 5.59], [8.451, 0.153, 7.464], [8.473, 1.536, 8.332], [9.455, 8.628, 9.92], [3.949, 10.394, 9.757], [7.405, 5.312, 7.744], [1.414, 8.465, 9.296], [3.285, 7.091, 7.964], [7.002, 2.208, 8.402], [9.685, 7.836, 5.547], [3.377, 8.778, 12.361], [10.142, 3.797, 11.94], [7.946, 6.354, 10.045], [3.649, 5.197, 12.663], [10.35, 2.244, 12.314], [8.711, 3.513, 15.663], [9.746, 0.958, 13.044], [9.025, 0.897, 9.744], [8.151, 1.236, 13.206], [4.376, 4.826, 8.322], [2.542, 4.083, 12.06], [6.296, 5.775, 11.994], [3.098, 2.713, 12.723], [0.949, 4.685, 9.669], [0.984, 4.418, 8.079], [3.338, 1.049, 10.678], [2.003, 8.129, 12.877], [9.368, 2.627, 7.572], [9.14, 4.853, 16.504], [7.318, 6.586, 5.417], [1.026, 5.926, 5.822], [5.529, 4.662, 5.962], [1.32, 9.866, 19.552], [3.732, 6.448, 21.862], [6.219, 1.202, 23.621], [3.732, 9.948, 21.864], [6.661, 5.514, 16.539], [6.262, 6.449, 21.664], [1.014, 6.444, 21.686], [5.387, 4.747, 20.069], [6.218, 4.7, 23.619], [3.42, 1.194, 23.682], [7.676, 8.308, 19.772], [8.659, 8.196, 23.685], [0.974, 4.695, 23.642], [6.219, 8.205, 23.614], [8.989, 2.941, 21.87], [7.428, 1.403, 19.271], [6.518, 9.901, 19.4], [3.808, 8.247, 17.904], [5.053, 8.238, 19.973], [10.35, 4.706, 20.066], [2.269, 4.615, 19.231], [6.261, 9.955, 21.66], [2.271, 6.445, 23.265], [7.23, 4.029, 15.14], [1.116, 6.384, 19.562], [6.915, 8.999, 15.885], [10.106, 1.193, 22.165], [9.156, 1.099, 18.154], [7.512, 9.946, 23.249], [2.352, 8.056, 19.446], [1.016, 9.946, 21.684], [6.202, 7.196, 15.593], [0.315, 2.346, 17.75], [2.271, 2.944, 23.265], [8.83, 8.266, 16.111], [10.104, 4.693, 22.167], [7.652, 6.529, 18.068], [7.512, 6.446, 23.252], [2.271, 9.946, 23.266], [8.988, 9.944, 21.868], [10.373, 8.141, 20.004], [2.174, 1.386, 19.801], [6.264, 2.944, 21.662], [0.899, 3.001, 19.568], [9.893, 3.258, 14.636], [5.007, 1.028, 19.937], [7.512, 2.942, 23.251], [3.419, 8.195, 23.681], [4.85, 4.698, 22.146], [3.465, 4.836, 17.548], [6.284, 6.647, 19.574], [1.016, 2.94, 21.683], [3.734, 2.947, 21.866], [9.102, 8.138, 18.189], [5.999, 2.918, 19.427], [0.629, 6.652, 15.055], [4.849, 8.199, 22.143], [4.851, 1.198, 22.145], [4.71, 4.667, 15.962], [0.975, 8.197, 23.642], [8.658, 4.692, 23.683], [0.053, 6.634, 17.882], [10.105, 8.196, 22.167], [2.695, 6.658, 17.225], [6.616, 3.816, 17.815], [10.463, 9.915, 18.088], [0.975, 1.197, 23.642], [8.661, 1.192, 23.684], [7.939, 9.935, 17.778], [8.989, 6.445, 21.873], [3.418, 4.697, 23.68], [5.639, 9.15, 17.716], [2.868, 6.681, 14.75], [3.495, 8.751, 15.855], [0.027, 0.388, 14.33], [8.398, 2.119, 16.518], [1.22, 2.189, 15.474], [1.749, 4.474, 16.377], [5.659, 0.971, 12.667], [7.316, 9.431, 13.897], [0.258, 5.605, 16.41], [3.605, 1.19, 18.861], [9.941, 8.304, 13.89], [3.948, 10.275, 15.104], [10.127, 1.292, 20.017], [5.016, 6.318, 18.011], [4.244, 2.677, 18.118], [3.029, 10.153, 18.252], [3.387, 1.389, 15.473], [5.645, 0.088, 15.493], [3.949, 1.228, 12.299], [5.637, 2.377, 15.832]]}, "structure_after_r2SCAN": {"cell_angstrom": [10.5, 10.5, 29.0], "elements": "Si Si Si O O Si O Si O O O O O Si O Si O Si O O O Si O O Si O O O O O Si Si Si O Si Si O Si O O O O Si O Si O O O O O Si Si O O O Si Si O O O Si O O Si O O O O O O O O Hf O O O Hf O O O O O O O O O O O Hf Hf O O O O Hf O Hf Hf Hf Hf Hf O O O O Hf O Hf O Hf Hf O O O O Hf O O Hf O Hf Hf Hf O O Hf Hf O Hf Hf O O O O Hf O O O O O O O O O La O O O La O O O Al Al La Al O O O O O O Al La", "tags": "10000010011110101010001000001111110011000001101000111111111011110110100012221221221222211111122111212121121212221121112221122111221221211122122111111111111111111111", "positions_angstrom": [[4.63, 6.323, 11.931], [4.351, 6.326, 8.898], [2.448, 8.462, 8.05], [2.838, 4.144, 6.209], [7.627, 9.33, 5.352], [5.653, 1.527, 7.799], [5.206, 0.64, 9.073], [7.677, 0.293, 6.046], [6.146, 0.677, 6.48], [0.963, 4.534, 12.677], [8.357, 7.283, 12.493], [3.998, 6.415, 10.456], [4.35, 7.713, 12.753], [7.079, 5.138, 6.152], [7.335, 9.974, 11.068], [1.261, 4.443, 6.459], [2.283, 4.296, 10.441], [0.442, 7.311, 6.4], [3.903, 9.269, 10.834], [1.574, 8.473, 6.666], [0.241, 3.421, 5.658], [9.214, 2.897, 5.974], [10.261, 3.788, 10.364], [8.537, 1.519, 5.315], [8.112, 7.9, 5.982], [5.745, 7.101, 8.74], [7.882, 7.853, 7.603], [10.353, 6.924, 7.851], [8.631, 4.724, 12.042], [9.768, 10.276, 11.916], [0.07, 7.58, 9.341], [8.884, 10.03, 10.543], [7.788, 6.08, 11.649], [0.456, 6.22, 10.146], [7.291, 6.694, 8.592], [4.309, 4.074, 6.888], [3.241, 10.309, 13.126], [6.806, 0.271, 12.431], [3.362, 9.729, 8.397], [4.557, 2.524, 7.2], [8.149, 4.062, 5.59], [8.451, 0.153, 7.464], [8.473, 1.536, 8.332], [9.448, 8.648, 9.884], [3.872, 10.479, 9.711], [7.405, 5.312, 7.744], [1.415, 8.466, 9.295], [3.285, 7.091, 7.964], [7.002, 2.208, 8.402], [9.685, 7.836, 5.547], [3.228, 8.861, 12.259], [10.028, 3.903, 11.987], [7.936, 6.387, 10.034], [3.542, 5.283, 12.646], [10.334, 2.343, 12.381], [8.087, 3.818, 15.294], [9.484, 1.088, 12.902], [9.062, 0.932, 9.722], [7.917, 1.444, 12.738], [4.376, 4.826, 8.322], [2.461, 4.169, 12.047], [6.16, 5.839, 11.928], [3.024, 2.793, 12.69], [0.878, 4.699, 9.663], [0.984, 4.418, 8.079], [3.078, 1.123, 10.495], [1.846, 8.177, 12.667], [9.368, 2.627, 7.572], [8.516, 5.139, 16.174], [7.318, 6.586, 5.417], [1.026, 5.926, 5.822], [5.529, 4.662, 5.962], [0.6, 10.28, 19.176], [2.989, 6.783, 21.449], [5.476, 1.537, 23.208], [2.989, 10.283, 21.451], [6.107, 5.855, 16.198], [5.518, 6.784, 21.251], [0.271, 6.779, 21.272], [4.528, 5.072, 19.583], [5.475, 5.035, 23.205], [2.677, 1.53, 23.269], [6.965, 8.638, 19.425], [7.916, 8.531, 23.271], [0.231, 5.03, 23.228], [5.476, 8.54, 23.201], [8.245, 3.276, 21.457], [6.753, 1.733, 18.844], [5.852, 10.258, 19.02], [3.129, 8.598, 17.722], [4.352, 8.546, 19.584], [9.638, 5.047, 19.656], [1.624, 4.85, 19.018], [5.518, 10.29, 21.247], [1.528, 6.78, 22.852], [6.617, 4.372, 14.762], [0.577, 6.74, 19.146], [6.364, 9.328, 15.583], [9.363, 1.528, 21.752], [8.503, 1.405, 17.719], [6.769, 10.282, 22.836], [1.656, 8.523, 19.266], [0.272, 10.282, 21.271], [5.653, 7.531, 15.272], [-0.394, 2.686, 17.34], [1.527, 3.279, 22.851], [8.246, 8.497, 15.853], [9.36, 5.028, 21.754], [7.075, 6.788, 17.781], [6.769, 6.781, 22.838], [1.528, 10.281, 22.852], [8.245, 10.279, 21.455], [9.677, 8.482, 19.622], [1.49, 1.761, 19.392], [5.52, 3.28, 21.249], [0.187, 3.374, 19.164], [9.324, 3.586, 14.323], [4.311, 1.348, 19.532], [6.768, 3.278, 22.838], [2.676, 8.53, 23.268], [4.107, 5.033, 21.732], [3.031, 5.128, 17.5], [5.65, 6.988, 19.192], [0.273, 3.275, 21.269], [2.991, 3.282, 21.453], [8.468, 8.416, 17.9], [5.332, 3.217, 19.051], [0.196, 6.845, 14.855], [4.106, 8.534, 21.73], [4.108, 1.533, 21.732], [4.045, 5.013, 15.702], [0.232, 8.532, 23.229], [7.915, 5.028, 23.269], [-0.594, 6.924, 17.553], [9.361, 8.531, 21.754], [2.024, 6.888, 17.44], [5.94, 4.161, 17.47], [9.795, 10.238, 17.677], [0.232, 1.532, 23.229], [7.918, 1.527, 23.27], [7.287, 10.22, 17.419], [8.246, 6.78, 21.459], [2.675, 5.032, 23.267], [4.953, 9.533, 17.385], [2.439, 6.772, 14.566], [2.888, 8.916, 15.647], [-0.477, 0.602, 14.329], [7.678, 2.425, 16.098], [0.755, 2.596, 15.141], [1.232, 4.774, 16.228], [5.42, 1.054, 12.249], [6.992, 9.734, 13.679], [-0.311, 5.816, 16.166], [2.91, 1.522, 18.449], [9.534, 8.557, 13.875], [3.387, 10.46, 14.957], [9.431, 1.586, 19.603], [4.474, 6.709, 17.582], [3.606, 2.998, 17.752], [2.322, 10.488, 17.885], [2.777, 1.54, 15.368], [5.092, 0.393, 15.157], [3.702, 1.283, 12.104], [4.979, 2.723, 15.436]]}, "run_times": ["melt and quench of 2 cells with the learned potential PET-MAD, 64 runs (164 atoms): 2,289 to 4,539 s each on 4 vCPUs (AMD EPYC, Intel Xeon).", "r²SCAN relaxation, 128 runs (164 atoms): 127 to 995 s each on 16 vCPUs (AMD EPYC, Intel Xeon).", "HSE06 single point, 4 runs (164 atoms): 463 to 758 s each on 16 vCPUs (AMD EPYC)."]}